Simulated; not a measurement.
{"formula": "Tm2Re3Si5", "space_group": "P4/mnc", "property": "Bader charges", "method": {"name": "r²SCAN, with Bader's analysis of the density", "program": "our DFT code", "known_error": "In our tests on ten compounds of lanthanides with 4f in the core, our DFT code's charge on the lanthanide was 0.03 to 0.08 e higher than VASP's, and no other element's differed by more."}, "notes": ["Sites are numbered by element in the order of the structure's list, and are given only where an element's atoms differ by 0.05 e or more.", "A Bader charge is not an oxidation state: in a salt it's usually smaller, and in an alloy it also counts how the atoms share the space.", "Our own script averages the atoms' charges, and gives any maximum of the density on a bond between two like atoms of a non-metal or metalloid to those atoms.", "Electrons between the atoms, as in an electride, count as an atom's unless the density has a maximum there.", "The values leave out spin–orbit coupling.", "The remaining notes are on the crystal's structure and ground state.", "Tm is calculated as trivalent, with its 4f electrons held in the core, so their moment and levels are left out. Its PAW file is pslibrary's, regenerated with an added f projector that was set by agreement with VASP.", "The ground state's values with spin–orbit coupling are our DFT code's without it, plus the changes that VASP finds in r²SCAN, since our DFT code can't add it with our PAW files that hold 4f electrons in the core."], "values": {"mean_charges_e": {"Tm": 1.63, "Re": -0.86, "Si": -0.14}, "charges_of_unlike_sites_e": {"Re1": -0.77, "Re2": -0.9, "Si1": -0.42, "Si2": -0.09, "Si3": -0.04}, "mean_basin_volumes_Å3": {"Tm": 14.6, "Re": 19.4, "Si": 14.9}}, "structure": {"cell": {"a": 10.919, "c": 5.439}, "sites": [["Tm", "8h", 0.0784, 0.2376, 0], ["Re", "4d", 0, 0.5, 0.25], ["Re", "8h", 0.3531, 0.6241, 0], ["Si", "4e", 0, 0, 0.2411], ["Si", "8g", 0.1724, 0.6724, 0.25], ["Si", "8h", 0.1865, 0.4723, 0]], "relaxed_in": "r²SCAN", "starting_structure": "a calculated one from the Materials Project"}, "ground_state": {"method": "r²SCAN", "program": "our DFT code", "energy_above_hull_meV_per_atom": 0, "magnetic_order_without_4f_moments": "none"}, "run_times": {"this_property": ["Our DFT code, r²SCAN single point with Bader charges (40 atoms, 160 k-points): 93 s on 16 vCPUs (AMD EPYC)."]}}